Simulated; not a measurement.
{"material": "amorphous As₁₅Ge₉Te₅₆S₂₀", "nominal_atomic_percent": {"As": 15.0, "Ge": 9.0, "S": 20.0, "Te": 56.0}, "how_its_cells_were_made": "A learned potential (a NEP) cooled 6 melts of about 100 atoms (starting temperature 1200 K) at 0.7 K/ps, under 0.3 GPa, and another, PET-MAD, annealed them. VASP, in r²SCAN+rVV10 without spin, then relaxed each glass's atoms and volume at 0 K. The melts were cooled under a load, which was chosen to bring six trial glasses near their measured densities. So fast a quench leaves more disorder than a real glass has, and the composition may really crystallise or unmix.", "cells": 6, "density": {"method": "The volume that VASP's r²SCAN+rVV10 gave after the learned potential's quench.", "known_error": "It was about 4% under the measured density in 32 chalcogenide glasses and films.", "g_per_cm3": 4.84}, "thermal_conductivity": {"method": "Calculated by the harmonic theory of Allen and Feldman, in r²SCAN+rVV10 without spin, by our plane-wave PAW DFT code. That relaxed each cell's atoms again at its volume, to 0.003 eV/Å, and found its force constants by perturbation theory, at 300 eV and Γ. They were interpolated to 4×4×4 wavevectors. The long-ranged forces of the Born charges are left out in every cell, and the levels there are smeared by 0.05 eV. A mode's diffusivity sums its couplings to the others by the heat flux, and we gave that sum's delta function a Gaussian's standard deviation of 0.33 to 0.35 meV, which is four spacings of the lower half of the modes. The modes have Bose–Einstein statistics, and the structure is frozen at every temperature. Anharmonicity, the long free paths of sound waves, any electrons' heat and a film's interfaces are left out.", "known_error": "It usually reads low, and it failed its check on changes. For about 35 chalcogenide glasses and films at room temperature, it gave a median of about 0.75 of the measured value, and 0.6 to 1.15 for eight in ten. Most bulk selenides read about 0.7, as did Ge₂Sb₂Te₅, the best-measured film, while one laboratory's films and two Te-rich glasses mostly read high. It followed the changes among bulk Ge–Ga–Se glasses, but among like tellurides it did worse than assuming none. Other temperatures are unchecked, and many such glasses soften or crystallise below 600 K.", "numerical_tests": "In tests on about ten chalcogenide cells, another k-point moved the value at 300 K by up to 4%, and the recommended 500 eV by about 1% at most. Leaving out the Born charges' forces lowered it by 2 to 6%. VASP's force constants, with our own sum, gave 7% more in one cell. Twice the atoms moved GeSe₂'s by −1 ± 3%.", "cautions": ["Some of these results are doubtful; see the notes after them."], "at_300_k_w_per_m_k": 0.13, "its_standard_error_over_the_cells": 0.003, "by_cell_at_300_k_w_per_m_k": {"1": 0.123, "2": 0.124, "3": 0.123, "4": 0.133, "5": 0.137, "6": 0.139}, "thermal_diffusivity_at_300_k_mm2_per_s": 0.108, "by_temperature_w_per_m_k": {"100 K": 0.122, "150 K": 0.127, "200 K": 0.128, "250 K": 0.129, "300 K": 0.13, "400 K": 0.13, "500 K": 0.131, "600 K": 0.131}, "notes_on_the_results": {"cautions": ["In cells 1, 3, 4 and 6, some interpolated modes away from Γ are imaginary, and are left out.", "In cell 3, halving or doubling the Gaussian changes the value at 100 K by 11%.", "Cell 4: Its response to a field was very uneven, or off by over 10% by the program's estimate, so it was run again without the field."]}}, "minimum_thermal_conductivity": {"method": "Cahill and Pohl's formula, for comparison, with the speeds of sound from Voigt's averages of VASP's r²SCAN+rVV10 elastic constants. For those a learned potential proposed how the ions follow a strain.", "known_error": "It reads high. For about 35 chalcogenides, the value at 300 K was a median 1.3 times the measured one, and 1.1 to 2.1 for eight in ten. Such cells' Young's moduli average about 14% under the measured ones, so the speeds are probably a little low.", "longitudinal_and_transverse_speeds_km_per_s": [2.25, 1.23], "at_300_k_w_per_m_k": 0.25, "at_high_temperature_w_per_m_k": 0.26}, "thermodynamics": {"method": "Our harmonic sums over the same r²SCAN+rVV10 modes of our DFT code, at constant volume.", "known_error": "They weren't checked against measurements. They leave out anharmonicity, expansion, the glass transition and the configurational entropy.", "heat_capacity_j_per_g_k": {"100 K": 0.19, "150 K": 0.219, "200 K": 0.234, "250 K": 0.242, "300 K": 0.247, "400 K": 0.253, "500 K": 0.256, "600 K": 0.257}, "vibrational_entropy_at_300_k_j_per_k_and_mole_of_atoms": 44.4, "zero_point_energy_mev_per_atom": 25.0}, "vibrations": {"method": "Our sums over the same harmonic r²SCAN+rVV10 modes and Allen–Feldman diffusivities of our DFT code, with the cells pooled. A participation ratio is 1 where all atoms share a mode's energy equally.", "known_error": "They weren't checked against measurements. In four cells of various glasses, VASP's wavenumbers agreed within about 5 cm⁻¹ (root mean square). So small a cell describes the lowest band poorly, and overstates a localised mode's participation ratio.", "columns": ["per cent of the modes", "their mean diffusivity in mm²/s", "per cent of the conductivity at 300 K", "their mean participation ratio at Γ"], "by_wavenumber_per_cm": {"0 to 50": [21.6, 0.275, 57.4, 0.39], "50 to 100": [27.7, 0.124, 33.2, 0.37], "100 to 150": [15.2, 0.039, 5.7, 0.18], "150 to 200": [16.2, 0.019, 2.8, 0.12], "200 to 250": [6.0, 0.006, 0.3, 0.05], "250 to 300": [0.8, 0.001, 0.0, 0.02], "300 to 350": [5.3, 0.008, 0.4, 0.06], "350 to 400": [5.9, 0.007, 0.3, 0.07], "400 to 450": [1.3, 0.003, 0.0, 0.06]}}, "run_times": ["r²SCAN+rVV10 relaxation, perturbation theory and Allen–Feldman sums in our DFT code, 6 runs (98 to 102 atoms): 864 to 2,705 s each on 16 vCPUs (AMD EPYC).", "r²SCAN+rVV10 relaxation, perturbation theory with a field and Allen–Feldman sums in our DFT code (102 atoms): 2,705 s on 16 vCPUs (AMD EPYC)."]}